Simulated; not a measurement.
{"material": "amorphous Ge₃₄As₂₉Se₃₇", "family": "selector and phase-change alloys", "design": {"base": "Ge", "second": "Se", "second_percent": 37, "third": "As", "third_percent": 29, "fourth": null, "fourth_percent": 0}, "nominal_atomic_percent": {"As": 29.0, "Ge": 34.0, "Se": 37.0}, "method": "One cell of this glass, which learned potentials quenched from the melt and DFT then relaxed. One cell's values scatter about the glass's. The melts were cooled under a load, which was chosen to bring six trial glasses near their measured densities. So fast a quench leaves more disorder than a real glass has, and the composition may really crystallise or unmix. VASP then calculated the cells in r²SCAN+rVV10 at one k-point, without spin. A cell counts as relaxed if no force is over 0.15 eV/Å. A learned potential proposes how the ions follow a strain or a field, and directions in which it slides are pinned. That can leave one cell's modulus a fifth too high. The moduli are Voigt's averages, an upper bound. Neighbours are counted within 0.4 Å of the sum of their covalent radii but not across four-membered rings, and their means are over the atoms. The mean bond length averages each kind of bond's median. The formation energy is from the elements' crystals and molecules, whose runs had their own cutoff and k-meshes, with no correction. The electrons' responses are plain r²SCAN's. The spectrum is of independent electrons on a finer mesh, with the empty bands raised by HSE06's shift. Tauc's line is fitted where α is 100,000 to 400,000 per cm. The index is at 1550 nm, from that spectrum alone. The index leaves out the defects' absorption, below the Tauc gap or under 0.25 eV in r²SCAN. A nearly gapless cell's index can be a fifth from the others'.", "check_against_measurements": {"summary": "Against measurements on chalcogenide films and glasses, this method's mean error, and its root-mean-square error in a change, were: density 3% low and 4% (32 cases, and 1 with no value); Young's modulus 14% low and 20% (32 cases); index 7% high and 11% (18 cases); dielectric constant κ 4% high and 24% (8 cases, and 2 with no value); Tauc gap 22% low and 29% (27 cases). Over amorphous materials of all sorts, they were 1% high and 2% for 50 bond lengths, and 1% high and 13% for 53 coordination numbers. Between like materials the Tauc gap did no better than predicting no change. There were too few cases to judge dielectric constant κ. No formation energy or thermal conductivity was compared.", "properties": {"density": {"bar": "met", "least_change_taken_as_resolved": "10%"}, "Young's modulus": {"bar": "missed, with an error in a change of 20%, against a bar of 13% and 44% for predicting no change", "least_change_taken_as_resolved": "22%"}, "refractive index": {"bar": "missed, with an error in a change of 11%, against a bar of 3.5% and 22% for predicting no change", "least_change_taken_as_resolved": "13%"}, "mean bond length": {"bar": "missed, with an error in a change of 2.7% among films, against a bar of 2% and 22% for predicting no change", "least_change_taken_as_resolved": "4%"}, "mean coordination number": {"bar": "missed, with an error in a change of 13% (15% among films), against a bar of 10% and 69% for predicting no change", "least_change_taken_as_resolved": "17%"}}, "failed": {"Tauc gap, between like materials": "an error in a change of 29%, against a bar of 9% and 24% for predicting no change"}}, "atoms_in_the_cell": {"As": 28, "Ge": 33, "Se": 36}, "density_g_per_cm3": 4.693, "youngs_modulus_gpa": 28.636, "mean_coordination": 2.948, "mean_bond_length_angstrom": 2.456, "formation_energy_ev_per_atom": -0.043, "bulk_modulus_gpa": 21.057, "shear_modulus_gpa": 11.245, "failures": [], "structure_from_the_learned_potential": {"cubic_cell_side_angstrom": 13.681, "positions_angstrom": {"As": [[4.032, 11.753, 9.237], [6.665, 8.542, 4.931], [5.022, 0.836, 4.276], [4.026, 0.584, 13.556], [9.49, 5.488, 12.511], [7.74, 9.951, 1.533], [1.664, 8.276, 0.905], [6.375, 2.901, 12.61], [4.243, 12.464, 1.59], [1.842, 12.378, 2.274], [2.02, 13.557, 12.25], [11.558, 11.95, 8.653], [3.316, 4.422, 13.206], [1.374, 11.622, 13.657], [9.728, 8.654, 0.689], [5.745, 5.534, 10.155], [5.629, 4.867, 0.349], [1.491, 1.121, 2.101], [0.963, 1.731, 13.423], [11.052, 2.691, 11.542], [10.106, 12.53, 10.633], [12.295, 8.141, 7.1], [8.319, 12.182, 0.625], [3.69, 10.761, 13.594], [5.285, 3.351, 2.27], [5.543, 7.326, 3.059], [2.226, 5.13, 9.265], [11.987, 12.372, 12.235]], "Ge": [[12.691, 3.767, 9.973], [10.769, 12.224, 0.721], [3.308, 9.618, 6.583], [4.484, 3.906, 6.104], [1.612, 11.522, 8.899], [8.686, 7.201, 4.76], [1.787, 5.776, 0.985], [10.072, 13.045, 4.697], [12.109, 9.616, 9.135], [7.482, 1.068, 7.888], [4.392, 4.094, 8.594], [12.947, 1.178, 3.13], [9.954, 1.268, 9.805], [8.767, 10.781, 12.207], [9.878, 7.7, 6.867], [3.229, 7.284, 3.904], [7.545, 2.356, 2.468], [7.689, 4.411, 11.196], [11.501, 1.284, 7.726], [10.48, 6.588, 10.551], [12.317, 4.972, 2.526], [4.859, 11.439, 11.547], [4.786, 12.93, 6.145], [12.317, 1.074, 12.912], [3.173, 0.791, 7.548], [10.235, 11.321, 6.633], [9.025, 6.178, 8.617], [4.078, 8.298, 0.125], [5.639, 5.041, 4.05], [10.072, 7.21, 2.714], [3.486, 5.931, 11.252], [13.145, 9.833, 13.486], [9.437, 3.309, 3.97]], "Se": [[1.768, 8.992, 3.189], [13.327, 4.835, 0.408], [6.997, 0.095, 3.178], [6.811, 12.481, 7.258], [1.317, 3.152, 10.241], [2.942, 8.166, 11.591], [8.278, 2.146, 0.167], [12.6, 13.423, 4.943], [1.184, 10.586, 6.759], [12.804, 3.343, 4.166], [6.24, 2.252, 5.828], [12.792, 6.086, 10.456], [12.349, 7.139, 3.481], [8.556, 3.833, 9.02], [2.474, 2.576, 6.037], [11.992, 3.692, 7.711], [5.783, 13.514, 12.119], [11.125, 0.982, 1.459], [6.902, 7.266, 8.976], [1.034, 0.137, 8.511], [11.862, 9.893, 5.536], [4.605, 9.568, 8.532], [7.879, 4.949, 5.161], [12.112, 10.726, 1.963], [8.024, 10.286, 3.888], [8.659, 9.666, 7.494], [8.069, 7.262, 13.315], [3.158, 7.254, 6.262], [6.625, 9.92, 11.368], [4.261, 10.973, 4.863], [4.572, 1.803, 9.287], [2.24, 5.199, 3.276], [0.491, 9.994, 10.351], [10.705, 8.908, 10.947], [9.961, 4.88, 1.949], [9.509, 1.315, 6.23]]}}, "structure_relaxed_by_dft": {"cubic_cell_side_angstrom": 13.744, "positions_angstrom": {"As": [[4.053, 11.816, 9.377], [6.779, 8.625, 4.864], [4.885, 0.945, 4.261], [4.301, 0.539, 13.691], [9.444, 5.4, 12.569], [7.813, 10.044, 1.542], [1.737, 8.282, 0.704], [6.377, 2.876, 12.626], [4.361, 12.428, 1.621], [1.879, 12.331, 2.179], [2.283, 13.719, 12.303], [11.528, 12.572, 8.674], [3.388, 4.435, 13.192], [1.57, 11.702, 13.549], [9.744, 8.639, 0.651], [5.712, 5.307, 10.051], [5.712, 4.866, 0.266], [1.559, 1.051, 2.149], [1.098, 1.735, 13.556], [11.159, 2.724, 11.786], [10.106, 12.669, 10.793], [12.343, 8.134, 7.226], [8.438, 12.289, 0.692], [3.854, 10.73, 13.656], [5.371, 3.572, 2.333], [5.799, 7.527, 2.85], [2.14, 5.053, 9.408], [12.018, 12.473, 12.321]], "Ge": [[12.66, 3.578, 10.031], [10.886, 12.337, 0.813], [3.38, 9.715, 6.581], [3.886, 3.969, 6.061], [1.624, 11.398, 9.147], [8.824, 7.25, 4.813], [1.878, 5.81, 0.926], [10.129, 13.18, 4.771], [12.041, 9.82, 9.163], [7.037, 1.256, 7.869], [4.187, 3.894, 8.568], [13.063, 1.231, 3.16], [9.384, 1.411, 10.553], [8.987, 10.772, 12.326], [9.941, 7.863, 6.937], [3.462, 7.477, 3.709], [7.556, 2.449, 2.504], [7.775, 4.268, 11.085], [10.673, 1.171, 8.372], [10.329, 6.65, 10.659], [12.467, 5.022, 2.478], [5.102, 11.379, 11.606], [4.573, 13.043, 6.115], [12.502, 1.082, 13.002], [2.904, 0.576, 7.7], [10.452, 11.448, 6.654], [8.903, 6.424, 8.685], [4.208, 8.238, 0.116], [5.728, 5.277, 4.144], [10.169, 7.266, 2.734], [3.561, 5.928, 11.224], [13.229, 10.1, 13.254], [9.57, 3.291, 3.932]], "Se": [[1.855, 9.075, 2.968], [13.489, 4.783, 0.365], [6.942, 0.191, 3.278], [6.606, 12.695, 7.245], [1.219, 3.227, 10.631], [3.372, 8.237, 11.51], [8.261, 2.162, 0.187], [12.661, 13.539, 4.946], [1.259, 10.63, 6.921], [13.032, 3.44, 4.141], [5.931, 2.467, 5.815], [12.538, 5.956, 10.065], [12.52, 7.199, 3.374], [8.816, 4.043, 8.869], [2.113, 2.251, 6.214], [12.334, 2.796, 7.832], [6.024, 13.449, 12.251], [11.27, 1.089, 1.447], [6.578, 7.064, 8.706], [0.831, 13.628, 8.83], [11.998, 9.913, 5.604], [4.76, 9.722, 8.485], [8.094, 4.963, 5.14], [12.347, 10.906, 1.914], [8.176, 10.378, 3.878], [8.825, 9.913, 7.597], [8.028, 7.146, 13.534], [3.329, 7.392, 6.095], [6.945, 9.974, 11.228], [4.216, 11.05, 4.804], [4.38, 1.629, 9.368], [2.366, 5.369, 3.216], [0.498, 9.808, 10.451], [10.916, 8.874, 11.14], [10.099, 4.906, 1.957], [9.327, 1.282, 6.347]]}}, "run_times": ["melt and quench on a learned NEP in LAMMPS, and an anneal on PET-MAD-S 1.6, 6 runs (97 to 103 atoms): 898 to 1,317 s each on 4 vCPUs (AMD EPYC, Intel Xeon).", "r²SCAN+rVV10 relaxation in VASP, 6 runs (97 to 103 atoms): 336 to 1,384 s each on 16 vCPUs (AMD EPYC, Intel Xeon).", "r²SCAN response to a field in VASP, 4 runs (97 to 103 atoms): 1,528 to 2,965 s each on 16 vCPUs (AMD EPYC, Intel Xeon).", "r²SCAN+rVV10 force constants in VASP, 4 runs (97 to 103 atoms): 422 to 604 s each on 16 vCPUs (AMD EPYC).", "r²SCAN+rVV10 elastic constants in VASP, 6 runs (97 to 103 atoms): 577 to 1,021 s each on 16 vCPUs (AMD EPYC, Intel Xeon).", "HSE06 levels in VASP, 4 runs (97 to 103 atoms): 107 to 213 s each on 16 vCPUs (AMD EPYC, Intel Xeon).", "r²SCAN optical spectrum in VASP, 4 runs (97 to 103 atoms): 375 to 572 s each on 16 vCPUs (AMD EPYC)."]}